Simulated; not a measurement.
{"formula": "Li10PbSi2O10", "space_group": "C2/m", "property": "elastic stiffness", "method": {"name": "r²SCAN, from the stresses under small strains with the atoms relaxed, at 0 K", "program": "dft", "known_error": "In our tests of r²SCAN on semiconductors and insulators without moments, the bulk modulus was typically 6% from the measured one (167 crystals), and the shear modulus 4%, mostly too high (57)."}, "notes": ["The values leave out spin–orbit coupling.", "The remaining notes are on the crystal's structure and ground state.", "The gap in r²SCAN is typically 20 to 30% too narrow, by our tests.", "With spin–orbit coupling a gap in r²SCAN is usually too narrow, so it needn't be nearer the real one than the gap without."], "caution": "Some of these results are doubtful; see the notes after them.", "values": {"bulk_modulus_GPa": null, "shear_modulus_GPa": null, "young_modulus_GPa": null, "poisson_ratio": null, "elastically_stable": null, "elastic_constants_GPa": null, "density_g_per_cm3": 3.61}, "structure": {"cell": {"a": 29.727, "b": 6.039, "c": 5.116, "beta": 99.46}, "sites": [["Li", "4i", 0.0078, 0, 0.7602], ["Li", "4i", 0.1761, 0, 0.4298], ["Li", "4i", 0.2298, 0, 0.1358], ["Li", "4i", 0.368, 0, 0.5137], ["Li", "8j", 0.0641, 0.214, 0.2298], ["Li", "8j", 0.1318, 0.2801, 0.0376], ["Li", "8j", 0.1949, 0.2586, 0.793], ["Pb", "4i", 0.461, 0, 0.2118], ["Si", "4i", 0.1005, 0, 0.6956], ["Si", "4i", 0.2807, 0, 0.6882], ["O", "4g", 0, 0.2501, 0], ["O", "4i", 0.0506, 0, 0.5031], ["O", "4i", 0.0946, 0, 0.01], ["O", "4i", 0.2277, 0, 0.739], ["O", "4i", 0.2856, 0, 0.3762], ["O", "4i", 0.4082, 0, 0.8566], ["O", "8j", 0.1298, 0.2186, 0.6437], ["O", "8j", 0.1937, 0.2741, 0.1756]], "relaxed_in": "r²SCAN", "starting_structure": "a calculated one from the Materials Project"}, "ground_state": {"method": "r²SCAN", "program": "dft", "energy_above_hull_meV_per_atom": 2, "magnetic_order": "none"}, "notes_on_the_results": {"notes": ["A strain of about 1% moves atoms by up to 0.26 Å, too far for the stresses to be taken as linear in it, so there are no reliable elastic constants. The crystal is very soft along that motion, or unstable. Atoms of the site Li2, counting that element's sites in the structure's order, move furthest, one of them roughly along b, under the strain ε₂ = +1%, ε₄ = −1.5% (x along a and y in the plane of a and b).", "A linear fit to the stresses all the same gives, in GPa, C₁₁ = 164, C₁₂ = 45.4, C₁₃ = 33.9, C₂₂ = 123, C₂₃ = 45.5, C₃₃ = 122, C₄₄ = 42.7, C₅₅ = 45.6, C₆₆ = 30.9, C₁₅ = −4.2, C₂₅ = 12.3, C₃₅ = 5.3, C₄₆ = 19.1 (atoms relaxed under strains of about 1%, x along a and y in the plane of a and b). Hill's mean of those gives a bulk modulus of 72.4 GPa and a shear modulus of 38.6 GPa. These numbers may be far off, and don't count as results."]}, "run_times": {"this_property": ["r²SCAN relaxation in a fixed cell for the elastic constants, 8 runs (46 atoms, 42 k-points): from 27 s (6 steps) to 49 s (8 steps) on 16 vCPUs, summing to 5.0 min."]}}